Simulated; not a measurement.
{"property": "segregation of a dopant, solute or vacancy to a planar fault", "host": "Os", "host_structure": "hcp", "fault": "I2 stacking fault on (0 0 0 1)", "guest": "Be on a site of Os", "series": ["Guests on sites of Os at the I2 stacking fault on (0 0 0 1) in hcp Os"], "definition": "A segregation energy is that of the cell with the guest at a site, less that with it at the reference, 11.9 Å from the fault's middle. A negative one means that the fault binds the guest.", "method": "r²SCAN, with plane waves and PAW, in a fixed periodic cell of 144 sites, in which the faults lie 26 Å apart and the guest 9.5 Å from its images. The learned potential PET-MAD, which knows no charge, relaxed 15 starts, with the guest or its neighbours pushed off each site. r²SCAN relaxed every atom, from each ideal site, keeping each start's symmetry. The plane waves faded out smoothly about a cutoff of 540 eV, with Gaussian smearing of 0.2 eV, and energies are taken to zero width. It was relaxed on 4×4×1 k-points, and its energy is on 7×7×2. The DFT code's search for lower electronic states ran on each final structure, on the coarser mesh, and included magnetic ones. PBEsol and RPBE repeated the main sites as single points on r²SCAN's structures, at 330 and 330 eV. The structures were scaled by 0.997 for PBEsol and 1.010 for RPBE, which brings the pure host to that functional's own volume. There is no spin–orbit coupling, and no vibration or temperature. Neighbours are listed out to 3.26 Å, or to 1.22 times the nearest one's distance if that is more.", "known_errors": "No segregation energy has been checked directly. The changes that they imply in an intrinsic fault's energy missed their check against four measured alloys of Cu and Ag, with 5 to 10% of solute: all fell, as measured, but the median error was 75% (8 mJ/m²), and the three of Cu fell too far. Wider or longer cells, or denser k-meshes, moved the energies of ten substitutional solutes in nonmagnetic elemental metals by 0.005 eV (5%) on average, and at most by 0.02. Larger cells weren't tried in compounds. A search with three times the starts and no symmetry changed one of 13 cases drawn at random, none of them an interstitial, by over 0.01 eV. That was Ni in TiN, by 0.06, which can leave its site in several directions. A metal's expansion is an estimate, corrected by the finer mesh's stress and a guessed stiffness, and can differ by 0.05 Å from its relaxed structure's.", "doubts": ["Some of these results are doubtful; see the notes after them."], "segregation_energy_on_the_site_nearest_the_fault's_middle_eV": {"r2SCAN": -0.294, "PBEsol": -0.275, "RPBE": -0.266}, "agreement": "The methods agree on the sign. They span 0.028, or 10% of their mean size.", "sites": [{"height_ang": -1.13, "segregation_energy_eV": {"r2SCAN": -0.294, "PBEsol": -0.275, "RPBE": -0.266}, "r2SCAN": {"without_the_guest": {"stacking": "cubic", "neighbours_ang": "3 Os at 2.678, 6 Os at 2.738, 3 Os at 2.753", "bader_charge_e": -0.02}, "neighbours_ang": "2 Os at 2.688, 1 Os at 2.693, 3 Os at 2.732, 2 Os at 2.762, 2 Os at 2.772, 2 Os at 2.782", "move_off_the_site_ang": 0.04, "bader_charge_e": 1.52, "segregation_on_the_coarser_mesh_eV": -0.302}}, {"height_ang": -3.29, "segregation_energy_eV": {"r2SCAN": -0.087, "PBEsol": -0.081, "RPBE": -0.08}, "r2SCAN": {"without_the_guest": {"stacking": "hexagonal", "neighbours_ang": "3 Os at 2.661, 3 Os at 2.678, 6 Os at 2.738", "bader_charge_e": 0.02}, "neighbours_ang": "3 Os at 2.682, 3 Os at 2.697, 4 Os at 2.721, 2 Os at 2.724", "move_off_the_site_ang": 0.03, "bader_charge_e": 1.56, "segregation_on_the_coarser_mesh_eV": -0.094}}, {"height_ang": -5.43, "segregation_energy_eV": {"r2SCAN": 0.056}, "r2SCAN": {"without_the_guest": {"stacking": "hexagonal", "neighbours_ang": "3 Os at 2.661, 3 Os at 2.684, 6 Os at 2.738", "bader_charge_e": 0.0}, "neighbours_ang": "3 Os at 2.653, 3 Os at 2.674, 4 Os at 2.728, 2 Os at 2.732", "move_off_the_site_ang": 0.03, "bader_charge_e": 1.57, "segregation_on_the_coarser_mesh_eV": 0.041}}, {"height_ang": -9.76, "segregation_energy_eV": {"r2SCAN": -0.061}, "r2SCAN": {"without_the_guest": {"stacking": "hexagonal", "neighbours_ang": "6 Os at 2.675, 6 Os at 2.738", "bader_charge_e": 0.0}, "neighbours_ang": "3 Os at 2.670, 3 Os at 2.675, 6 Os at 2.729", "move_off_the_site_ang": 0.01, "bader_charge_e": 1.57, "segregation_on_the_coarser_mesh_eV": -0.051}}, {"height_ang": -11.91, "role": "the reference", "stands_at_eV": 0.0, "r2SCAN": {"without_the_guest": {"stacking": "hexagonal", "neighbours_ang": "3 Os at 2.673, 3 Os at 2.678, 6 Os at 2.738", "bader_charge_e": 0.0}, "neighbours_ang": "3 Os at 2.663, 3 Os at 2.676, 6 Os at 2.731", "move_off_the_site_ang": 0.01, "bader_charge_e": 1.57}}], "change_in_the_fault's_energy_for_each_percent_of_those_sites_mJ_per_m2": {"about": "It's an estimate for dilute guests spread at random, with no segregation. One part sums the energies on the 6 atomic planes of Os nearest the fault, and is uncertain by about 9.0, from the reference alone. The other is from the fault's own stress, as each per cent changes the lattice by −0.067%, taken as alike along all axes.", "r2SCAN": -19.5, "its_parts": {"from_the_sites": -16.0, "from_the_lattice": -3.4}}, "relaxation_volume_at_the_reference_from_the_cell's_pressure_r2SCAN_ang3": -2.8, "clean_fault_r2SCAN": {"energy_mJ_per_m2": 810, "expansion_along_the_normal_ang": 0.08, "volume_for_each_site_ang3": 14.06}, "perfect_crystal_r2SCAN": {"space_group": "P6_3/mmc (194)", "unstrained_cell_to_which_the_indices_refer": {"a_ang": 2.738, "b_ang": 2.738, "c_ang": 4.318, "alpha": 90.0, "beta": 90.0, "gamma": 120.0}, "bulk_modulus_at_fixed_shape_and_sites_GPa": 427}, "structures_r2SCAN": {"about": "The atoms are those nearest the guest, in Å from it, with z along the fault's normal.", "cell_ang": [[8.214, -4.743, 0.0], [0.0, 9.485, 0.0], [-1.369, -0.79, 25.987]], "at_a_height_of_-1.13_ang": ["Be 0.000 0.000 0.000", "Os -0.004 1.558 -2.190", "Os 1.347 -0.783 -2.190", "Os -1.355 -0.782 -2.191", "Os 1.391 0.803 2.207", "Os -0.004 -1.610 2.208", "Os -1.396 0.802 2.208", "Os 1.362 2.402 -0.034", "Os 2.762 -0.021 -0.034", "Os 1.393 -2.396 -0.035", "Os -1.379 2.404 -0.035", "Os -1.409 -2.399 -0.035", "Os -2.782 -0.021 -0.035", "Os 2.722 1.571 -2.190", "Os 2.720 -1.574 2.196", "Os -0.003 3.142 2.196", "Os -2.723 -1.572 2.198", "Os -0.005 -3.149 -2.190", "Os -2.730 1.571 -2.190", "Os -0.006 -0.003 -4.336", "Os -0.006 1.572 4.365", "Os 1.358 -0.791 4.365", "Os -1.370 -0.791 4.366", "Os -1.350 -3.939 2.213", "Os -4.086 0.800 2.213", "Os 1.348 -3.942 2.212", "Os -2.739 3.139 2.212", "Os 4.106 -0.793 -2.207", "Os 1.366 3.953 -2.207", "Os -1.373 3.952 -2.206"], "at_the_reference": ["Be 0.000 0.000 0.000", "Os 1.354 0.782 2.156", "Os 0.000 -1.562 2.157", "Os -1.353 0.781 2.157", "Os 0.001 -1.559 -2.174", "Os -1.350 0.781 -2.174", "Os 1.355 0.782 -2.174", "Os -1.370 -2.360 -0.007", "Os -2.729 -0.007 -0.007", "Os 1.360 2.369 -0.007", "Os 2.732 -0.007 -0.007", "Os 1.374 -2.361 -0.007", "Os -1.358 2.371 -0.007", "Os -2.731 -1.576 2.140", "Os 2.732 -1.576 2.139", "Os 0.001 3.155 2.139", "Os -2.729 -1.575 -2.158", "Os 2.732 -1.576 -2.158", "Os 0.002 3.154 -2.158", "Os 0.001 0.001 4.290", "Os 0.003 0.002 -4.308", "Os -1.367 -3.953 2.147", "Os 1.368 -3.952 2.147", "Os -4.107 0.792 2.147", "Os -2.739 3.161 2.147", "Os 1.371 -3.953 -2.165", "Os -2.738 3.164 -2.165", "Os 2.742 3.164 -2.166", "Os 4.111 0.792 -2.166", "Os 0.002 -4.740 -0.007"]}, "notes_on_the_results": {"doubts": ["The two farthest sites differ by 0.061 eV, or 21% of the largest energy near the fault, so the reference is that uncertain."]}, "run_times": ["r²SCAN relaxation of the perfect crystal, in the DFT code (2 atoms): 24 s on 8 vCPUs (AMD EPYC).", "r²SCAN relaxation of a fault, with single points of it and of the perfect crystal, in the DFT code (12 atoms): 602 s on 16 vCPUs (AMD EPYC 9755).", "a search of a guest's sites and forms on the learned potential PET-MAD (144 atoms): 85 s on 16 vCPUs (AMD EPYC).", "r²SCAN runs of the wide cell without a guest, in the DFT code, 2 runs (144 atoms): 237 to 1,464 s each on 16 vCPUs (AMD EPYC 9755).", "r²SCAN relaxation and single point of a guest at one site, in the DFT code, 5 runs (144 atoms): 3,961 to 11,095 s each on 16 vCPUs (AMD EPYC, Intel Xeon, Intel Xeon 6975P-C).", "PBEsol search for the perfect crystal's volume, in the DFT code (2 atoms): 12 s on 8 vCPUs (AMD EPYC).", "PBEsol single points on r²SCAN's structures, in the DFT code, 3 runs (144 atoms): 986 to 1,709 s each on 16 vCPUs (AMD EPYC 9755, Intel Xeon).", "RPBE search for the perfect crystal's volume, in the DFT code (2 atoms): 15 s on 8 vCPUs (AMD EPYC).", "RPBE single points on r²SCAN's structures, in the DFT code, 3 runs (144 atoms): 1,262 to 1,614 s each on 16 vCPUs (Intel Xeon)."]}